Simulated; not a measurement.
{"property": "how strain changes a hop's barrier", "host": "4H-SiC", "formula": "SiC", "defect": "an interstitial He", "symbol": "He_i", "method": "Plane-wave PAW DFT, in a supercell of 160 sites with one k-point away from Γ, Gaussian smearing of 0.01 eV and no symmetry, at 0 K and without vibrations, dispersion or spin–orbit coupling. The starts are the lowest form and the highest saddle of the lowest path for long-range travel that a search with elastic bands had found in r²SCAN, without strain and with an older build. r²SCAN relaxed the atoms to 0.005 eV/Å without strain, and to 0.01 at each strain of the series. The saddle, to twice those forces, came from a minimum-mode search that tested its curvature and order once but not its ends, and was mostly followed by relaxations across that mode and our own Newton steps along it. HSE06 and PBEsol each moved the atoms again, without strain. Each method has its own lattice and elastic constants, and its cutoff's middle is 450 eV in r²SCAN, 390 eV in HSE06 and 390 eV in PBEsol. Each relaxed cell was searched for lower electronic states. A strained one starts from the unstrained structure and magnetic order, so another form may come lower under strain. Dipoles come from the stress less the perfect supercell's, averaged over the defect's own symmetry.", "known_error": "This kind missed its check against measurements. The main methods missed five measured migration volumes, all small, by 93% of their mean size on average. Only one was in a host with a gap, germanium, where r²SCAN has the right sign but over twice the size. No saddle's anisotropy was checked. A migration volume can depend on the supercell's size, mostly in oxides and Ge. In r²SCAN a larger supercell changed 13 of 77 migration volumes by over 10% and 0.5 Å³, with a median of 19% among those. Ten of them were among the 32 in oxides, and two among the five in Ge.", "definitions": "Strain and stress are positive in tension. The conventional cell's a lies along x and its b in the plane of x and y, and tensors are listed as xx, yy, zz, yz, xz and xy. The elastic dipole is minus the formation energy's slope in the strain, with the atoms' chemical potentials fixed. The relaxation volume is that energy's slope in the pressure, where 1 Å³ is 6.24 meV/GPa. It's the crystal's change of volume at a fixed number of sites. An atom's listed neighbours are only its nearest, and may leave out bonds that are over about a tenth longer. The barrier is the saddle's energy over the lowest form's, which needn't lie beside it, and leaves out the defect's formation. The migration dipole is the saddle's less the mean over the lowest form's orientations, and a positive migration volume means that pressure raises the barrier. Under biaxial strain the crystal is a film on the named plane with a free face, and under uniaxial stress a bar along the named direction with free sides, both by linear elasticity. Slopes are for the printed orientation under each equivalent plane or direction. The series takes at each sign the one that lowers the energy most, as if the defect could turn, and does so for the form and the saddle separately, so it gives the easiest copy of this hop, which needn't be enough for long-range travel. The barrier's slopes hold only while a strain splits the lowest form's orientations by less than kT.", "notes": ["Another path's top lay within 0.15 eV of this saddle, and could come lower under strain.", "This charge needn't be the stable one at a given Fermi level.", "Without strain, one such path runs only within one plane, or any equivalent one, and the search found none as low that spreads further."], "host_crystal": {"space_group": "P6_3mc", "a_b_c_Å": {"r²SCAN": [3.078, 3.078, 10.077], "HSE06": [3.073, 3.073, 10.056], "PBEsol": [3.078, 3.078, 10.075]}, "volume_per_atom_Å3": {"r²SCAN": 10.33, "HSE06": 10.28, "PBEsol": 10.33}, "bulk_modulus_GPa": {"r²SCAN": 227, "HSE06": 233, "PBEsol": 222}, "elastic_constants_in_r²SCAN_GPa": {"C11": 524, "C12": 108, "C13": 51, "C33": 573, "C44": 172, "C66": 208}, "band_gap_eV": {"r²SCAN": 2.61, "HSE06": 3.15, "PBEsol": 2.12}, "gap_under_pressure_meV_per_GPa": {"r²SCAN": 2.2, "HSE06": 2.4, "PBEsol": 1.1}}, "lowest_form": {"charge": 0, "net_spin_μB": 0, "structure_in_r²SCAN": {"point_group_within_0.1_Å": "3m", "in_words": "One He lies between the sites, with 3 Si at 2.01 Å, 3 C at 2.10 Å and 3 C at 2.31 Å.", "nearest_atoms_Å": ["He 0.00 0.00 0.00", "Si -1.58 0.91 -0.86", "Si 0.00 -1.82 -0.85", "Si 1.58 0.91 -0.86", "C 0.00 -1.81 1.06", "C -1.56 0.90 1.06", "C 1.56 0.90 1.06", "C 0.00 1.78 -1.47", "C -1.55 -0.89 -1.47", "C 1.54 -0.89 -1.47"]}, "Bader_charges_and_volumes_in_r²SCAN": "He -0.10 e and 3.6 Å³; the perfect host's C -2.89 e and 16.4 Å³; the perfect host's Si +2.89 e and 4.2 Å³", "elastic_dipole_eV": {"r²SCAN": [5.7, 5.7, 3.6, 0.0, 0.0, 0.0], "HSE06": [5.6, 5.6, 3.5, 0.0, 0.0, 0.0], "PBEsol": [5.3, 5.3, 3.3, 0.0, 0.0, 0.0]}, "relaxation_volume_Å3": {"r²SCAN": 3.5, "HSE06": 3.4, "PBEsol": 3.3}}, "saddle": {"charge": 0, "net_spin_μB": 0, "structure_in_r²SCAN": {"point_group_within_0.1_Å": "m", "in_words": "One He lies between the sites, with 3 C at 1.88 Å and 3 Si at 1.91 Å.", "nearest_atoms_Å": ["He 0.00 0.00 0.00", "C -1.62 0.14 0.94", "C 1.62 0.13 0.94", "C 0.00 -0.80 -1.71", "Si -1.61 0.10 -1.03", "Si 1.61 0.10 -1.03", "Si 0.00 1.02 1.61"]}, "Bader_charges_and_volumes_in_r²SCAN": "He -0.12 e and 3.5 Å³", "elastic_dipole_eV": {"r²SCAN": [11.3, 2.1, 11.0, 4.1, 0.0, 0.0], "HSE06": [11.2, 2.2, 10.9, 4.1, 0.0, 0.0], "PBEsol": [10.7, 2.1, 10.4, 3.9, 0.0, 0.0]}, "relaxation_volume_Å3": {"r²SCAN": 5.7, "HSE06": 5.6, "PBEsol": 5.6}}, "hop": {"largest_moves_between_its_ends": "He by (0.0, 1.8, -0.6) Å", "barrier_eV": {"r²SCAN": 2.16, "HSE06": 2.16, "PBEsol": 2.05}, "migration_dipole_eV": {"r²SCAN": [5.6, -3.6, 7.3, 4.1, 0.0, 0.0], "HSE06": [5.6, -3.4, 7.3, 4.1, 0.0, 0.0], "PBEsol": [5.4, -3.2, 7.1, 3.9, 0.0, 0.0]}, "migration_volume_Å3": {"r²SCAN": 2.2, "HSE06": 2.2, "PBEsol": 2.2}, "slopes_of_the_barrier": {"meV_per_%_of_biaxial_strain": {"(0 0 1)": {"r²SCAN": -8, "HSE06": -8, "PBEsol": -7}}, "meV_per_%_of_strain_under_uniaxial_stress": {"[1 0 0]": {"r²SCAN": -58, "HSE06": -57, "PBEsol": -55}, "[1 1 0], [0 1 0]": {"r²SCAN": 24, "HSE06": 24, "PBEsol": 24}}}, "classical_rates_with_an_assumed_prefactor_of_1e13_per_s": {"at_400_°C": {"log10_of_hops_per_s": {"r²SCAN": -3.2, "HSE06": -3.2, "PBEsol": -2.4}, "factor_at_1_GPa_of_pressure": {"r²SCAN": 0.79, "HSE06": 0.79, "PBEsol": 0.79}, "range_of_the_methods_in_decades": 0.8}, "at_1000_°C": {"log10_of_hops_per_s": {"r²SCAN": 4.5, "HSE06": 4.4, "PBEsol": 4.9}, "factor_at_1_GPa_of_pressure": {"r²SCAN": 0.88, "HSE06": 0.88, "PBEsol": 0.88}, "range_of_the_methods_in_decades": 0.4}}}, "agreement_of_the_methods": "Each of the defect's volumes and slopes has 3 methods. Of the 5 that aren't close to zero, they agree on every sign, and their range is a median 3% of the largest size.", "series_in_r²SCAN": {"hydrostatic_pressure": {"volume_change_%": [-1.5, 0.0, 1.5], "pressure_GPa": [3.51, 0.0, -3.3], "lowest_form": {"change_in_formation_energy_meV": [76, 0, -74], "mean_distance_from_He_to_its_3_nearest_Si_Å": [2.001, 2.012, 2.023]}, "saddle": {"change_in_formation_energy_meV": [123, 0, -121], "mean_distance_from_He_to_its_3_nearest_C_Å": [1.874, 1.883, 1.892]}, "barrier_eV": [2.205, 2.158, 2.111]}, "biaxial_strain_on_(0 0 1)": {"strain_%": [-2.0, -1.0, 0.0, 1.0, 2.0], "stress_GPa": [-13.58, -6.51, 0.0, 5.98, 11.45], "volume_change_per_unit_strain": 1.82, "lowest_form": {"change_in_formation_energy_meV": [220, 108, 0, -105, -207], "mean_distance_from_He_to_its_3_nearest_Si_Å": [1.978, 1.995, 2.012, 2.029, 2.046]}, "saddle": {"change_in_formation_energy_meV": [231, 115, 0, -114, -227], "mean_distance_from_He_to_its_3_nearest_C_Å": [1.865, 1.874, 1.883, 1.893, 1.903]}, "barrier_eV": [2.169, 2.164, 2.158, 2.149, 2.138]}, "uniaxial_stress_along_[1 0 0]_unless_another_is_named": {"strain_%": [-1.0, 0.0, 1.0], "stress_GPa": [-5.12, 0.0, 4.86], "volume_change_per_unit_strain": 0.73, "lowest_form": {"change_in_formation_energy_meV": [43, 0, -42], "mean_distance_from_He_to_its_3_nearest_Si_Å": [2.005, 2.012, 2.019]}, "saddle": {"direction": ["[1 1 0]", null, "[1 0 0]"], "change_in_formation_energy_meV": [18, 0, -100], "mean_distance_from_He_to_its_3_nearest_C_Å": [1.881, 1.883, 1.89]}, "barrier_eV": [2.132, 2.158, 2.099]}}, "run_times": ["r²SCAN relaxation and search for lower states of the perfect supercell, in the DFT code (160 atoms): 68 s on 8 vCPUs (AMD EPYC).", "r²SCAN relaxation and search for lower states, in the DFT code (161 atoms): 67 s on 8 vCPUs (AMD EPYC).", "r²SCAN relaxations and searches for lower states under strain of the perfect supercell, in the DFT code, 4 runs (160 atoms): 89 to 167 s each on 8 vCPUs (AMD EPYC).", "r²SCAN relaxations and searches for lower states under strain, in the DFT code (161 atoms): 543 s on 8 vCPUs (Intel Xeon).", "r²SCAN saddle search and search for lower states, in the DFT code (161 atoms): 285 s on 8 vCPUs (AMD EPYC).", "r²SCAN saddle searches and searches for lower states under strain, in the DFT code (161 atoms): 623 s on 8 vCPUs (Intel Xeon).", "HSE06 relaxation and search for lower states of the perfect supercell, in the DFT code (160 atoms): 23 s on one H100.", "HSE06 relaxation and search for lower states, in the DFT code (161 atoms): 17 s on one H200.", "HSE06 saddle search and search for lower states, in the DFT code (161 atoms): 32 s on one H200.", "PBEsol relaxation and search for lower states of the perfect supercell, in the DFT code (160 atoms): 33 s on 8 vCPUs (AMD EPYC).", "PBEsol relaxation and search for lower states, in the DFT code (161 atoms): 30 s on 8 vCPUs (AMD EPYC).", "PBEsol saddle search and search for lower states, in the DFT code (161 atoms): 41 s on 8 vCPUs (AMD EPYC)."]}